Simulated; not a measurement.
{"formula": "YSiO2N", "space_group": "C2/c", "property": "point defect", "of": {"defect": "C on N's site", "site": ["N", "8f", 0.0421, 0.0524, 0.8732]}, "method": {"name": "r²SCAN supercell at one k-point, searched from several starting structures in PBEsol, relaxed in VASP, given its energies by single points in our DFT code, corrected for its size, and set against HSE06's band edges", "program": "VASP 6.6.1 for the supercells' structures, with our DFT code for their energies, our DFT code for the band edges and the permittivity, and pydefect 0.10.1 for the correction", "known_error": "Twenty-four acceptors' levels were 0.26 eV from measured ones on average, and mostly too deep; formation energies were 0.5 eV off for Schottky and Frenkel pairs, nearly all in halides, and a like calculation of neutral oxygen vacancies was 0.8 eV off. All those tests but the oxygen vacancies' had VASP's energies for the supercells, and not our DFT code's. The cells weren't relaxed again in our DFT code, which would usually change the energies only slightly. A capture's relaxation and emission peak are more sensitive to that."}, "notes": ["The remaining notes are on the crystal's structure and ground state.", "The gap in r²SCAN is typically 20 to 30% too narrow, by our tests."], "caution": "Some of these results are doubtful; see the notes after them.", "values": {"host_band_gap_eV": 5.77, "stable_charges": null, "transition_levels": [{"charges": "+3/+2", "above_valence_band_eV": 1.33, "below_conduction_band_eV": 4.44}, {"charges": "+2/+1", "above_valence_band_eV": null, "below_conduction_band_eV": null}, {"charges": "+1/0", "above_valence_band_eV": null, "below_conduction_band_eV": null}, {"charges": "0/-1", "above_valence_band_eV": 2.38, "below_conduction_band_eV": 3.38}], "formation_energy_with_fermi_level_at_valence_band_top_eV": {"+3": -2.1, "+2": null, "+1": null, "0": 2.84, "-1": 5.22}, "formation_energy_with_fermi_level_in_mid_gap_eV": 2.34, "growth_for_these_energies": {"favours_the_defect": "most", "chemical_potentials_from_elements_at_0_K_eV": {"C": 0.0, "N": -1.8}, "in_equilibrium_with": ["elemental C", "solid Y₂O₃ from the Materials Project", "solid Y₂SiO₅ from the Materials Project", "solid SiC from the Materials Project"]}, "unpaired_electrons": {"+3": 0, "+2": null, "+1": 0, "0": 1, "-1": 0}, "capture_of_a_carrier": {"charge_before": 0, "captures": "electron", "zero_phonon_line_eV": 3.38, "relaxation_energy_eV": 1.25, "mean_phonon_energy_meV": 70, "huang_rhys_factor": 18.0, "classical_barrier_to_nonradiative_capture_eV": 0.91, "emission_peak_if_radiative_eV": 2.13, "emission_width_at_300_K_eV": 0.74}}, "structure": {"cell": {"a": 7.03, "b": 12.197, "c": 18.19, "beta": 90.86}, "sites": [["Y", "4a", 0, 0, 0], ["Y", "4e", 0, 0.0084, 0.25], ["Y", "4e", 0, 0.3186, 0.25], ["Y", "4e", 0, 0.6551, 0.25], ["Y", "8f", 0.0196, 0.3344, 0.5006], ["Si", "8f", 0.0798, 0.1722, 0.6288], ["Si", "8f", 0.205, 0.2106, 0.1211], ["Si", "8f", 0.2161, 0.4562, 0.125], ["O", "8f", 0.1383, 0.1535, 0.1982], ["O", "8f", 0.1435, 0.1555, 0.042], ["O", "8f", 0.1641, 0.4841, 0.7028], ["O", "8f", 0.1663, 0.483, 0.5465], ["O", "8f", 0.1942, 0.1769, 0.708], ["O", "8f", 0.1966, 0.175, 0.5516], ["N", "8f", 0.0421, 0.0524, 0.8732], ["N", "8f", 0.0538, 0.2888, 0.8746], ["N", "8f", 0.0966, 0.3355, 0.123]], "relaxed_in": "r²SCAN", "starting_structure": "a measured one from the Crystallography Open Database"}, "ground_state": {"method": "r²SCAN", "program": "our DFT code", "energy_above_hull_meV_per_atom": 0, "magnetic_order": "none"}, "notes_on_the_results": {"notes": ["By its imaginary polar vibration the perfect crystal would distort at 0 K, and these numbers are for the undistorted form.", "Charges from +3 to −1 were calculated, in a supercell of 180 atoms whose images lie 12.2 Å apart. There, at one mean-value k-point, away from Γ, VASP relaxed 17 defect structures with PBEsol, and then, with r²SCAN, the best at each charge that the defect held. A relaxation stops, often at its first step in the second functional, once it is predicted to gain under 4 meV more in the first or 8 meV in the second, and that gain is counted. One that runs out of steps may have up to 50 meV left. The size correction (after Kumagai and Oba) uses a static permittivity taken as 11 to 32 by axis. In our DFT code's perturbation theory with r²SCAN a polar vibration is imaginary, at 31i cm⁻¹, so the crystal has no static permittivity of its own, and that vibration is taken as real and very soft. Of three sites it is on the one that is lowest at a charge of −1, by 0.01 and 0.03 eV in PBEsol. Its other charges were started only there, and on another site its levels may differ.", "Aligned by the mean electrostatic potential, HSE06's valence-band top lies 0.67 eV below r²SCAN's, and its conduction-band bottom 0.31 eV above r²SCAN's, whose gap is 4.80 eV with the supercell's settings. Unless it is said below, a deep level stays put while those edges move, so its depth changes by that edge's shift.", "The formation energies and levels are from single points in our DFT code with r²SCAN, at the same k-point, on the structures that VASP relaxed: the perfect cell's and the defect's at charges of +3, +2, +1, 0 and −1. The elements' energies are our DFT code's too, as the chemical potentials are. The structures, the spins, the orbitals that decide which states count and the relaxation that follows a capture are VASP's. So are r²SCAN's own gap and band edges above, and the energy by which the perfect crystal traps a carrier, which therefore compares only roughly with the energies here.", "At a charge of −1, it has 2 Si at 1.76 Å and 2 Y at 2.36 Å, where N had 2 Si at 1.70 Å and 2 Y at 2.37 to 2.42 Å. At a charge of 0, with one unpaired electron and 67% of the atoms' spin on one C, it has 2 Si at 1.79 Å and 2 Y at 2.46 to 2.52 Å, where N had 2 Si at 1.70 Å and 2 Y at 2.37 to 2.42 Å. At a charge of +2, with one unpaired electron and 68% of the atoms' spin on one C and one N, it has 1 N at 1.48 Å and 2 Si at 1.78 to 1.86 Å, where N had 2 Si at 1.70 Å and 2 Y at 2.37 to 2.42 Å (of which 2 Y are now 2.81 to 2.86 Å away), and lies 0.7 Å off the site, and one N atom has moved 0.7 Å towards the defect's site. At a charge of +3, it has 1 N at 1.33 Å and 1 Si at 1.81 Å, where N had 2 Si at 1.70 Å and 2 Y at 2.37 to 2.42 Å (of which 2 Y are now 2.94 to 2.97 Å away and 1 Si is now 1.91 Å away), and lies 0.8 Å off the site, and one N atom has moved 0.8 Å towards the defect's site.", "At a charge of 0 the defect can capture an electron from the conduction-band bottom, which frees 3.38 eV. The atoms then move, by 3.6 amu^½ Å in mass-weighted distance, and give 1.25 eV to phonons, so the emission peaks at 2.13 eV. Of that relaxation, 0.36 eV is the correction for the cell's size, mostly for the ions' polarisation beyond it. The motion and its forces are only those within the cell. By the forces that set off that motion, the phonons' mean energy is 70 meV, and so the Huang–Rhys factor is 18. That makes the band 0.70 eV wide at half its height in the cold, and 0.74 eV at 300 K. The two states' parabolas cross 0.91 eV up, which is the classical barrier to capture without light. Any error in HSE06's gap passes into these energies. Stiff modes rule the phonons' mean energy, so the Huang–Rhys factor is a lower bound. The electron is taken from its band's edge, though by this method it first traps itself in this crystal, by 0.35 eV, which would lower the zero-phonon line by as much. In our tests in GaN, this method's emission peaks were 0.15 to 0.9 eV too low.", "The closed shell at a charge of +1 came out unstable beside a stable open one, from whose structure it wasn't started. So a lower form or spin of it may have been missed, and its energy and levels aren't settled.", "These numbers aren't settled, and are only for information. With the Fermi level at the valence-band top, the formation energy came out at 1.38 eV at a charge of +1.", "N₂ and O₂ are taken as no richer than at 1000 K and 1 bar, and all else is at 0 K. With the Fermi level near enough to the valence-band top, or less than 0.54 eV below the conduction-band bottom, its energy is below zero, so it would form until it had pushed the Fermi level back.", "Its structure at a charge of +1 isn't described here, and may differ by bonds that are broken or made. No charge more positive than +3 was calculated, though it may reach one, so a level may be missing, and the formation energy too high. Only the nearest neighbours are listed, so longer bonds may be left out. HSE06 often makes so wide a gap too narrow, by a few tenths of an eV or, in the widest, by over 2 eV, so levels may lie further from one edge or both than is given, and one just inside the true gap may be missed. The edges' error also passes into the formation energies of charged states, and of those with a shallow or localised carrier.", "With two or more holes, this defect may have a lower structure than the search found, since the atoms around it can then bond or move in more ways than were tried. So the values that this is likeliest to change aren't given, and the others are for the structures that were found."]}, "run_times": {"this_property": ["Our DFT code, r²SCAN single point (60 atoms, 12 k-points): 6 s on 16 vCPUs (AMD EPYC).", "Our DFT code, HSE06 single point with band energies (60 atoms, 9 k-points, bands at 4 k-points): 9.0 min on 16 vCPUs (AMD EPYC).", "Our DFT code, r²SCAN single point with band energies (60 atoms, 30 k-points, bands at 4 k-points): 13 s on 16 vCPUs (AMD EPYC).", "Our DFT code, r²SCAN DFPT Γ-point phonons, permittivity and Born charges with their ground state (60 atoms, 12 k-points, further k-points of its own for the field's response): 3.6 min on 16 vCPUs (AMD EPYC).", "pydefect, finite-size charge corrections, 20 runs: 2 to 4 s each on 4 vCPUs (AMD EPYC), summing to 58 s.", "Our DFT code, r²SCAN single point, 6 runs (180 atoms, 1 k-point): from 2.1 min (charged cell) to 7.2 min (spin-polarised) on 4 vCPUs (Intel Xeon), summing to 24 min.", "Its runs, timed or not, include those on the perfect crystal, and any on an element, but not those behind its hull of competing phases."]}}